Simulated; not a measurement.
{"formula": "Hf2W2C3", "space_group": "C2/m", "property": "electric field gradients and quadrupole couplings", "method": {"name": "r²SCAN", "program": "dft", "known_error": "In our tests on 74 crystals, 83 quadrupole couplings of various elements lay typically 10% from the measured ones, and within 25% four times in five, though small ones can be far off."}, "notes": ["The gradients are for atoms at rest. Vzz is the tensor's principal value of largest size. A coupling is the size of eQVzz/h, for the isotope's tabulated quadrupole moment Q (Stone, IAEA, INDC(NDS)-0833, 2021). A site's number counts its element's sites in the structure's order.", "Spin–orbit coupling is left out, which can move the gradients at and beside Hf and W. In our tests it moved some heavy elements' by next to nothing, and Bi's in Bi₂Se₃ by over half.", "We haven't compared a gradient at W with measurement, so the known error doesn't cover it."], "caution": "Some of these results are doubtful; see the notes after them.", "structure": {"cell": {"a": 10.859, "b": 3.165, "c": 5.449, "beta": 107.43}, "sites": [["Hf", "4i", 0.3843, 0, 0.1554], ["W", "4i", 0.1454, 0, 0.3457], ["C", "2a", 0, 0, 0], ["C", "4i", 0.2478, 0, 0.7523]], "relaxed_in": "r²SCAN", "starting_structure": "a calculated one from the Alexandria database"}, "values": {"sites": {"Hf": {"Vzz_1e21_V_per_m2": 9.43, "asymmetry": 0.36, "Vzz_axis": "towards a neighbouring C", "isotope": "177Hf", "quadrupole_coupling_size_MHz": 768, "highest_NQR_line_MHz": 162}, "W": {"Vzz_1e21_V_per_m2": -33.1, "asymmetry": 0.15}, "C1": {"Vzz_1e21_V_per_m2": -1.67, "asymmetry": 0.34}, "C2": {"Vzz_1e21_V_per_m2": -0.58, "asymmetry": 0.75}}}, "ground_state": {"method": "r²SCAN", "program": "dft", "energy_above_hull_meV_per_atom": 87, "magnetic_order": "none"}, "notes_on_the_results": {"notes": ["At W, C1 and C2, a coarser mesh of k-points may change the gradient by up to a quarter, or by 0.04 × 10²¹ V/m² where it is small."]}, "run_times": {"this_property": ["r²SCAN single point with electric field gradients, 2 runs (7 atoms): 15 s (2,160 k-points) and 31 s (4,680 k-points) on 16 vCPUs (AMD EPYC)."]}}